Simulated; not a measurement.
{"formula": "LaCr2Si2C", "space_group": "P4/mmm", "property": "electron–phonon coupling and superconductivity", "method": {"name": "An attempt at harmonic phonons and their coupling to the electrons by linear response in r²SCAN, without spin–orbit coupling, and then at the isotropic Eliashberg equations, with an assumed μ* of 0.13, the conventional value (arXiv:cond-mat/9604124), which we take at the phonons' root mean square energy", "program": "dft", "known_error": "In our tests on 39 superconductors it gave 0.3 to 5.5 times the measured transition temperature, and typically 1.3 times, on 20 its λ was typically 1.5 times the value inferred from experiment, and a few metals that hardly superconduct, or don't, got transitions of up to 12 K."}, "notes": ["Spin fluctuations are left out, and if they are strong here they would lower the transition, or remove it.", "In our test, V and two compounds of Ni got three to five times their measured transitions, and other crystals that are rich in V, Cr or Ni may too.", "The remaining notes are on the crystal's structure and ground state.", "r²SCAN puts the magnetic metals Cr, Fe and Co too low in energy beside many of their compounds, so one that has been made can seem unstable, most of all where that element is among its competing phases.", "r²SCAN can give a metal moments that are too large, or that the real one lacks, and can choose the wrong order."], "caution": "Some of these results are doubtful; see the notes after them.", "values": {"electron_phonon_coupling_lambda": null, "superconducting_temperature_K": null}, "structure": {"cell": {"a": 4.017, "c": 5.572}, "sites": [["La", "1a", 0, 0, 0], ["Cr", "2e", 0, 0.5, 0.5], ["Si", "2h", 0.5, 0.5, 0.2287], ["C", "1b", 0, 0, 0.5]], "relaxed_in": "r²SCAN", "starting_structure": "a calculated one from the Materials Project"}, "ground_state": {"method": "r²SCAN", "program": "dft", "energy_above_hull_meV_per_atom": 26, "magnetic_order": "antiferromagnetic"}, "notes_on_the_results": {"notes": ["No value is given. The ground state has moments, which a run in PBEsol didn't keep, and this calculation is of the crystal without them.", "The run's numbers follow all the same. They may be far off.", "The DFT code relaxed the crystal again in r²SCAN, where its volume is 3.3% smaller and its cell's proportions change by 2%. Linear response gave its harmonic phonons and their coupling to the electrons, on a mesh that stands for a supercell 16 Å wide. The electrons' smearing of 0.4 eV, with which the phonons were calculated, can hide a weak charge-density wave. For the sums over the Fermi surface, the phonons and their coupling were interpolated onto a much denser mesh.", "Coupling: λ = 0.46, with 0.64 states per eV per atom at r²SCAN's Fermi level. The density of states is averaged over much less than 0.1 eV, and a mean over that range differs from it. The phonons that couple have a logarithmic mean of 22.4 meV and a root mean square of 32.3 meV, so λ⟨ω²⟩ = 480 meV². That product goes inversely as the mass of the atoms that move, so it weighs light atoms most, and compares the strength of scattering only between crystals of like masses. The highest phonon is 82.3 meV.", "Phonons under 20.6 meV give half of λ. By wavevector, the 39% of the zone that couples most strongly gives half. The three lowest of the 18 branches give 36%. By the atoms that move, La gives 0.08, Cr gives 0.25, Si gives 0.07 and C gives 0.06.", "Transition: the isotropic Eliashberg equations give 1.0 K with an assumed repulsion of μ* = 0.13 at the phonons' root mean square energy, 1.9 K with 0.10 and 0.47 K with 0.16. McMillan's formula gives 1.2 K, and Allen and Dynes's 1.3 K.", "The anisotropic equations, which let the gap vary over the Fermi surface as it can in a clean crystal, and follow the density of states away from the Fermi level, give 2.3 K. At a quarter of that temperature, the middle 90% of the states at the Fermi level have gaps of 0.10 to 0.44 meV, a spread of 122% of their mean.", "The coupling makes the electrons 1 + λ = 1.46 times as heavy, and with that their heat capacity over the temperature is γ = 13.23 mJ/(mol K²) per formula unit. The bands alone give a plasma energy of E = 2.8 eV and a Fermi speed of v = 0.26 × 10⁶ m/s, in the mean over directions. Without defects, the London penetration depth is then ħc√(1 + λ)/E = 86 nm. Mitrović's fit gives a superconducting gap of Δ = 0.156 meV for the isotropic transition, and so a coherence length of ħv/(πΔ(1 + λ)) = 238 nm.", "With an eighth of the points on the mesh for the Fermi surface, λ comes out within 1%, and the transition within 0.1 K. The density of states on the mesh for the Fermi surface is 7% above the converged one, so λ is probably about as much too high. The figure that is given for the states at the Fermi level is the converged one, and not the mesh's. There were 3 runs, in which the phonons' mesh, the k-points and the Fermi surface's mesh stood for supercells of the following widths. At 12, 36 and 80 Å, the softest phonons depended much on their interpolation, and λ was 0.46. At 16, 31 and 94 Å, the Fermi surface wasn't well resolved, and λ was 0.46. The run at 16, 31 and 126 Å gave this result."]}, "run_times": {"this_property": ["r²SCAN single point, 2 runs (6 atoms): 4 s (96 k-points) and 9 s (972 k-points) on 4 vCPUs (AMD EPYC).", "r²SCAN relaxation (6 atoms, 400 k-points, 6 steps): 16 s on 4 vCPUs (AMD EPYC).", "r²SCAN DFPT electron–phonon coupling with its ground state, Boltzmann resistivity and Eliashberg equations, 2 runs (6 atoms): 8.7 min (9×9×9 k-mesh, 3×3×3 q-mesh, 20×20×20 fine k- and q-mesh) and 13 min (256 k-points, 32-point q-mesh, 16,384-point fine k- and q-mesh) on 60 vCPUs (Intel Xeon).", "r²SCAN DFPT electron–phonon coupling with its ground state, Boltzmann resistivity and Eliashberg equations (6 atoms, 256 k-points, 32-point q-mesh, 6,912-point fine k- and q-mesh): 17 min on 16 vCPUs (AMD EPYC).", "Together these used 26 vCPU-hours."]}}